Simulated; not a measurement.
{"formula": "Na2CeSb2S6", "space_group": "C2/m", "property": "point defect", "of": {"defect": "Mg on Na's site"}, "method": {"name": "r²SCAN+rVV10 supercell at one k-point, searched from several starting structures in PBEsol, corrected for its size, and set against HSE06's band edges", "program": "VASP 6.6.1, with our DFT code for the band edges and the permittivity, and pydefect 0.10.1 for the correction"}, "notes": ["Charges from +1 to −1 were calculated, in a supercell of 55 atoms whose images lie 11.4 Å apart. There, at one mean-value k-point, away from Γ, VASP relaxed eleven defect structures with PBEsol, and then, with r²SCAN+rVV10, the best at each charge that the defect held. A relaxation stops, often at its first step in the second functional, once it is predicted to gain under 4 meV more in the first or 8 meV in the second, and that gain is counted. One that runs out of steps may have up to 50 meV left. The size correction (after Kumagai and Oba) uses a static permittivity of 8 to 81 by axis.", "Only the nearest neighbours are listed, so longer bonds may be left out.", "The remaining notes are on the crystal's structure and ground state.", "r²SCAN leaves the 4f electron of trivalent Ce at the Fermi level, which can make an insulator a metal. A partly filled 4f shell has several states in r²SCAN, and a calculation can end in one that is up to 0.1 eV per atom above the lowest.", "Without spin–orbit coupling, a narrow gap in r²SCAN+rVV10 of a compound of Sb, Te, Hg or Tl can be too wide as well as too narrow."], "caution": "Some of these results are doubtful; see the notes after them.", "values": {"stable_charges": null, "transition_levels": null, "formation_energy_with_fermi_level_at_valence_band_top_eV": null, "formation_energy_with_fermi_level_in_mid_gap_eV": null}, "structure": {"cell": {"a": 6.912, "b": 11.99, "c": 6.978, "beta": 109.97}, "sites": [["Na", "4g", 0, 0.1684, 0], ["Ce", "2c", 0, 0, 0.5], ["Sb", "4h", 0, 0.3308, 0.5], ["S", "4i", 0.2452, 0, 0.2719], ["S", "8j", 0.2408, 0.17, 0.7259]], "relaxed_in": "r²SCAN+rVV10", "starting_structure": "a calculated one from the Alexandria database"}, "ground_state": {"method": "r²SCAN+rVV10", "program": "our DFT code", "energy_above_hull_meV_per_atom": 65, "magnetic_order": "none"}, "notes_on_the_results": {"notes": ["The band edges are HSE06's, by our DFT code, 1.5 eV apart. Aligned by the mean electrostatic potential, HSE06's valence-band top lies 0.17 eV below r²SCAN+rVV10's, and its conduction-band bottom 0.67 eV above r²SCAN+rVV10's, whose gap is 0.63 eV with the supercell's settings. These values leave out spin–orbit coupling, which narrows the ground state's gap by 0.10 eV. Unless it is said below, a deep level stays put while those edges move, so its depth changes by that edge's shift.", "The defect's levels aren't settled, since at a charge of 0 and −1 a run didn't finish or didn't settle.", "The study goes on without counting those runs of the defect, so none of the numbers below is settled. That leaves no calculated state at a charge of −1, though one there may be stable. It may lie far lower, so any formation energy below may be far too high, and any charge beyond those that were calculated is a guess. As the Fermi level rises through the gap, the defect's charge goes from +1 to 0. (+1/0) lies 0.89 eV above the valence-band top and 0.59 eV below the conduction-band bottom: its electron traps itself on a single Ce (one with 6 S neighbours). That comes from the closed shell's own orbital, counted from the band edge, which avoids the self-interaction that spreads such a carrier. This level moves with that edge, so HSE06's shift is no part of its depth.", "At a charge of +1, it has 5 S at 2.56 to 2.70 Å, where Na had 6 S at 2.88 to 2.93 Å (of which 1 S is now 3.18 Å away). At a charge of 0 the defect has the trapped electron. 100% of its orbital is on one Ce. The Ce's 6 bonds to S, of 2.69 to 2.83 Å, lengthen by between 0.02 and 0.07 Å. Eight other bonds of 2.68 to 2.73 Å, each between one S and one Sb, lengthen by between 0.16 and 0.27 Å.", "Formation energy, not settled: 0.59 eV with the Fermi level in mid-gap (−0.14 eV at the valence-band top and 0.74 eV at the conduction-band bottom), under the conditions of growth that favour the defect most, with chemical potentials, counted from the elements at 0 K, of −3.34 eV for Mg and −2.42 eV for Na, in equilibrium with solid CeS₂ from the Materials Project, solid NaSbS₂ from the Materials Project, solid Ce₃S₅ (structure by analogy), solid MgS from the Materials Project and solid Sb₂S₃ from the Materials Project. Where the energy is below zero, the defect would form until it had moved the Fermi level. These energies put the crystal 65 meV per atom above its competing phases of other formulas, so it is taken as level with them, which narrows the chemical potentials' range or fixes them.", "At a charge of 0 the defect can capture a hole from the valence-band top, which frees 0.89 eV. Its luminescence isn't settled, since its levels aren't, so these numbers are only for information. The atoms then move, by 6.9 amu^½ Å in mass-weighted distance, and give 0.18 eV to phonons, so the emission peaks at 0.71 eV. Of that relaxation, 0.15 eV is the correction for the cell's size, mostly for the ions' polarisation beyond it. The motion and its forces are only those within the cell. They relax too little within the cell for the phonons' energy to be told from noise, but by a classical estimate the band is 0.23 eV wide at half its height at 300 K. As it came, that energy is 57 meV, for a Huang–Rhys factor of 3.1, which is only for information. The two states' parabolas cross 0.69 eV up, which is the classical barrier to capture without light. Any error in HSE06's gap passes into these energies.", "At a charge of 0 and −1 at least one starting structure didn't settle, or rearranged the whole cell, and is left out. Much of the conduction-band bottom lies on Ce, whose 4f levels r²SCAN+rVV10 misplaces, so the defect's levels are less sure than usual. At a charge of −1 the extra electrons spread widely from each of the search's usual starting structures that settled in PBEsol, whose conduction band lies too low. A DX centre isn't ruled out.", "The remaining notes are on the crystal's structure and ground state.", "Its Ce comes out tetravalent, with no moment, which is doubtful in a compound without N, O, F or Cl: in our tests Ce was trivalent in all 30 such compounds that had a gap and a measured structure, though most of their formulas ask for that. So the real crystal, if it exists, may have moments on Ce, and then a narrower gap or none, whatever the method's usual error."], "on_the_method": {"known_error": "Twenty donors' levels were 0.15 eV from measured ones on average, but the seven deeper than 0.1 eV were 0.4 off and the worst 1.4; formation energies were 0.5 eV off for Schottky and Frenkel pairs, nearly all in halides, and a like calculation of neutral oxygen vacancies was 0.8 eV off."}}, "run_times": {"this_property": ["Our DFT code, r²SCAN single point, 2 runs (11 atoms): 11 s (36 k-points) and 69 s (160 k-points) on 4 vCPUs (Intel Xeon).", "Our DFT code, r²SCAN single point with band energies (11 atoms, 100 k-points, bands at 150 k-points): 18 s on 16 vCPUs (Intel Xeon).", "Our DFT code, r²SCAN single point with band energies, 2 runs (11 atoms): 17 s (80 k-points, bands at 4 k-points) and 19 s (100 k-points, bands at 20 k-points) on 4 vCPUs (Intel Xeon).", "Our DFT code, HSE06 single point (11 atoms, 4×4×4 k-mesh): 2.4 min on 16 vCPUs (Intel Xeon).", "Our DFT code, r²SCAN DFPT Γ-point phonons, permittivity and Born charges with their ground state (11 atoms, 160 k-points, 640-point k-mesh for the field's response in a reduced basis, 1,920-point k-mesh for the sum of the electric susceptibility): 36 min on 16 vCPUs (Intel Xeon).", "pydefect, finite-size charge corrections, 13 runs: 2 to 4 s each on 4 vCPUs, summing to 40 s.", "Its runs, timed or not, include those on the perfect crystal, and any on an element, but not those behind its hull of competing phases."]}}